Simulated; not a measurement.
{"formula": "RbK6NaO", "space_group": "P1", "property": "Bader charges", "method": {"name": "r²SCAN, with Bader's analysis of the density", "program": "our DFT code", "known_error": "In our tests on over 100 crystals, our DFT code's and VASP's mean charges of an element differed by 0.01 e in the median, and by about 0.3 e at most, in perchlorates, where our DFT code's match a calculation with all the electrons."}, "notes": ["Sites are numbered by element in the order of the structure's list, and are given only where an element's atoms differ by 0.05 e or more.", "A Bader charge is not an oxidation state: in a salt it's usually smaller, and in an alloy it also counts how the atoms share the space.", "Our own script averages the atoms' charges, and gives any maximum of the density on a bond between two like atoms of a non-metal or metalloid to those atoms.", "Electrons between the atoms, as in an electride, count as an atom's unless the density has a maximum there."], "caution": "The crystal's structure or ground state is in some doubt; see the notes after the results.", "values": {"mean_charges_e": {"Rb": -0.25, "K": 0.54, "Na": -1.41, "O": -1.55}, "charges_of_unlike_sites_e": {"K1": 0.57, "K2": 0.36, "K3": 0.56, "K4": 0.59, "K5": 0.54, "K6": 0.6}, "mean_basin_volumes_Å3": {"Rb": 97.8, "K": 40.7, "Na": 139.5, "O": 24.1}}, "structure": {"cell": {"a": 8.34, "b": 8.069, "c": 8.611, "alpha": 89.12, "beta": 60.7, "gamma": 89.12}, "sites": [["Rb", "1a", 0, 0, 0], ["K", "1a", 0.0747, 0.4586, 0.6961], ["K", "1a", 0.0676, 0.8518, 0.4689], ["K", "1a", 0.0727, 0.4435, 0.2683], ["K", "1a", 0.4899, 0.7216, 0.4921], ["K", "1a", 0.4887, 0.3182, 0.2888], ["K", "1a", 0.4862, 0.708, 0.0529], ["Na", "1a", 0.5852, 0.1985, 0.7414], ["O", "1a", 0.2796, 0.5867, 0.3781]], "relaxed_in": "r²SCAN", "starting_structure": "a calculated one from the Alexandria database"}, "ground_state": {"method": "r²SCAN", "program": "our DFT code", "energy_above_hull_meV_per_atom": 43, "magnetic_order": "none"}, "notes_on_the_results": {"notes": ["The remaining notes are on the crystal's structure and ground state.", "The crystal's relaxation moved far from the starting structure."]}, "run_times": {"this_property": ["Our DFT code, r²SCAN single point with Bader charges (9 atoms, 180 k-points): 41 s on 16 vCPUs (Intel Xeon)."]}}